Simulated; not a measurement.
{"material": "amorphous Ca₀.₆Ti₀.₄O₁.₄ on 4H-SiC", "family": "amorphous insulators on GaN and silicon carbide", "design": {"channel": "4H-SiC", "host": "Ca", "guest": "Ti", "share": 0.4, "nitrogen": 0}, "what": "one periodic stack of amorphous Ca₀.₆Ti₀.₄O₁.₄ and 4H-SiC(0001), with two interfaces", "formula": "Ca25Ti17C120H24O71Si120", "method": "Quenched from the melt with the learned potential PET-MAD, and partly relaxed in r²SCAN with the channel's inner planes held. The barriers use this stack's line-up, HSE06 edges for the channel, and dielectric-dependent PBE0 edges for the vibrating glass. The channel is two mirrored halves, whose backs are capped with hydrogen and face each other across a gap.", "check_against_measurements": {"summary": "Barriers for holes were compared with 18 photoemission values from three groups, mostly of simple oxides on GaN. A change of insulator within one group's values was 0.63 eV off, against 1.03 eV for predicting no change, but among the metal oxides alone it was hardly better than predicting no change. Barriers for electrons failed the same check (1.6 eV off, no better than no change), and oxynitrides, the interface's own dipole and the other properties are unchecked.", "properties": {"barrier for holes": {"bar": "missed, with an error in a change of 0.63 eV, where 0.5 was allowed and predicting no change gives 1.03", "least_change_taken_as_resolved": "0.65 eV"}}, "failed": {"barrier for electrons": "an error in a change of 1.63 eV, against a bar of 0.50 and 1.60 for predicting no change"}}, "known_limit": "Against 12 measured cases on GaN and SiC, ten of this method's conduction edges were within about 0.8 eV, as often high as low. MgO's was about 3 eV too low, and that of an oxide of Al and Ti 1.5 eV too high. So a change in the barrier for electrons between insulators was no better than predicting none.", "caveats": ["By our own rule, a cell is partly crystallised if its cations' strongest Bragg peak is over half a perfect crystal's. Glassy ones have 0.15 to 0.4 of it, and some lie between.", "The hybrid's gaps of these glasses can miss those of real films by about 2 eV either way. Silica's is 9.9 eV against a measured 8.9 (Afanas'ev and Stesmans, 2000), and MgO's barriers on GaN are 2.3 eV for holes and 0.1 for electrons, against a measured 1.2 and 2.8 (Supardan and colleagues, 2019)."], "quench_ps": 13.8, "partly_crystallised": false, "strongest_bragg_peak_of_the_cations": 0.196, "barriers_ev": {"electrons": -0.218, "holes": 3.04}, "r2scan_gap_at_one_k_point_ev": 1.75, "largest_force_left_ev_angstrom": 0.047, "structure_from_learned_potential": {"lattice_angstrom": [[9.228, 5.328, 0.0], [-9.228, 5.328, 0.0], [0.0, 0.0, 47.109]], "sites_fractional": [["Si", 0.0009, 0.5002, 0.5814], ["Si", 0.1678, 0.8379, 0.5823], ["Si", 0.9971, 0.9985, 0.5811], ["Si", 0.1667, 0.3342, 0.5826], ["Si", 0.3336, 0.6673, 0.584], ["Si", 0.3276, 0.1683, 0.5834], ["Si", 0.5062, 0.503, 0.5825], ["Si", 0.6641, 0.8364, 0.5813], ["Si", 0.498, 0.0072, 0.5821], ["Si", 0.6663, 0.3357, 0.5823], ["Si", 0.8368, 0.6731, 0.5817], ["Si", 0.8303, 0.1698, 0.5803], ["C", 0.168, 0.6678, 0.5693], ["C", 0.3321, 0.0045, 0.5683], ["C", 0.1627, 0.1666, 0.5685], ["C", 0.3364, 0.5021, 0.5697], ["C", 0.4978, 0.8363, 0.5694], ["C", 0.4992, 0.334, 0.5692], ["C", 0.6686, 0.6712, 0.5684], ["C", 0.831, 0.0014, 0.5684], ["C", 0.665, 0.1706, 0.5676], ["C", 0.8336, 0.5032, 0.569], ["C", 0.0003, 0.8353, 0.5677], ["C", 0.0007, 0.3347, 0.568], ["Si", 0.1672, 0.6668, 0.5289], ["Si", 0.3331, 0.0011, 0.5287], ["Si", 0.1661, 0.1665, 0.5286], ["Si", 0.3339, 0.5004, 0.5291], ["Si", 0.4991, 0.8335, 0.5288], ["Si", 0.4996, 0.333, 0.5289], ["Si", 0.6668, 0.6674, 0.5283], ["Si", 0.8329, 0.0001, 0.5282], ["Si", 0.6659, 0.1676, 0.5281], ["Si", 0.8333, 0.5006, 0.5286], ["Si", 0.0002, 0.8336, 0.5281], ["Si", 0.0005, 0.3337, 0.5282], ["C", 0.1667, 0.5, 0.515], ["C", 0.3333, 0.8333, 0.515], ["C", 0.1667, 1.0, 0.515], ["C", 0.3333, 0.3333, 0.515], ["C", 0.5, 0.6667, 0.515], ["C", 0.5, 0.1667, 0.515], ["C", 0.6667, 0.5, 0.515], ["C", 0.8333, 0.8333, 0.515], ["C", 0.6667, 1.0, 0.515], ["C", 0.8333, 0.3333, 0.515], ["C", 0.0, 0.6667, 0.515], ["C", 0.0, 0.1667, 0.515], ["Si", 0.1667, 0.5, 0.4748], ["Si", 0.3333, 0.8333, 0.4748], ["Si", 0.1667, 1.0, 0.4748], ["Si", 0.3333, 0.3333, 0.4748], ["Si", 0.5, 0.6667, 0.4748], ["Si", 0.5, 0.1667, 0.4748], ["Si", 0.6667, 0.5, 0.4748], ["Si", 0.8333, 0.8333, 0.4748], ["Si", 0.6667, 1.0, 0.4748], ["Si", 0.8333, 0.3333, 0.4748], ["Si", 0.0, 0.6667, 0.4748], ["Si", 0.0, 0.1667, 0.4748], ["C", 0.1667, 0.6667, 0.4614], ["C", 0.3333, 0.0, 0.4614], ["C", 0.1667, 0.1667, 0.4614], ["C", 0.3333, 0.5, 0.4614], ["C", 0.5, 0.8333, 0.4614], ["C", 0.5, 0.3333, 0.4614], ["C", 0.6667, 0.6667, 0.4614], ["C", 0.8333, 0.0, 0.4614], ["C", 0.6667, 0.1667, 0.4614], ["C", 0.8333, 0.5, 0.4614], ["C", 0.0, 0.8333, 0.4614], ["C", 0.0, 0.3333, 0.4614], ["Si", 0.1667, 0.6667, 0.4214], ["Si", 0.3333, 0.0, 0.4214], ["Si", 0.1667, 0.1667, 0.4214], ["Si", 0.3333, 0.5, 0.4214], ["Si", 0.5, 0.8333, 0.4214], ["Si", 0.5, 0.3333, 0.4214], ["Si", 0.6667, 0.6667, 0.4214], ["Si", 0.8333, 0.0, 0.4214], ["Si", 0.6667, 0.1667, 0.4214], ["Si", 0.8333, 0.5, 0.4214], ["Si", 0.0, 0.8333, 0.4214], ["Si", 0.0, 0.3333, 0.4214], ["C", 1.0, 0.5, 0.4081], ["C", 0.1667, 0.8333, 0.4081], ["C", 0.0, 0.0, 0.4081], ["C", 0.1667, 0.3333, 0.4081], ["C", 0.3333, 0.6667, 0.4081], ["C", 0.3333, 0.1667, 0.4081], ["C", 0.5, 0.5, 0.4081], ["C", 0.6667, 0.8333, 0.4081], ["C", 0.5, 1.0, 0.4081], ["C", 0.6667, 0.3333, 0.4081], ["C", 0.8333, 0.6667, 0.4081], ["C", 0.8333, 0.1667, 0.4081], ["Si", 1.0, 0.5, 0.3679], ["Si", 0.1667, 0.8333, 0.3679], ["Si", 0.0, 0.0, 0.3679], ["Si", 0.1667, 0.3333, 0.3679], ["Si", 0.3333, 0.6667, 0.3679], ["Si", 0.3333, 0.1667, 0.3679], ["Si", 0.5, 0.5, 0.3679], ["Si", 0.6667, 0.8333, 0.3679], ["Si", 0.5, 1.0, 0.3679], ["Si", 0.6667, 0.3333, 0.3679], ["Si", 0.8333, 0.6667, 0.3679], ["Si", 0.8333, 0.1667, 0.3679], ["C", 0.1667, 0.6667, 0.3545], ["C", 0.3333, 0.0, 0.3545], ["C", 0.1667, 0.1667, 0.3545], ["C", 0.3333, 0.5, 0.3545], ["C", 0.5, 0.8333, 0.3545], ["C", 0.5, 0.3333, 0.3545], ["C", 0.6667, 0.6667, 0.3545], ["C", 0.8333, 0.0, 0.3545], ["C", 0.6667, 0.1667, 0.3545], ["C", 0.8333, 0.5, 0.3545], ["C", 0.0, 0.8333, 0.3545], ["C", 0.0, 0.3333, 0.3545], ["H", 0.1667, 0.6667, 0.3318], ["H", 0.3333, 0.0, 0.3318], ["H", 0.1667, 0.1667, 0.3318], ["H", 0.3333, 0.5, 0.3318], ["H", 0.5, 0.8333, 0.3318], ["H", 0.5, 0.3333, 0.3318], ["H", 0.6667, 0.6667, 0.3318], ["H", 0.8333, 0.0, 0.3318], ["H", 0.6667, 0.1667, 0.3318], ["H", 0.8333, 0.5, 0.3318], ["H", 0.0, 0.8333, 0.3318], ["H", 0.0, 0.3333, 0.3318], ["Si", 0.0008, 0.5003, 0.0089], ["Si", 0.1528, 0.8247, 0.9997], ["Si", 0.9955, 0.9975, 0.9977], ["Si", 0.1697, 0.3363, 0.9971], ["Si", 0.3355, 0.6694, 0.0002], ["Si", 0.3326, 0.1624, 0.9963], ["Si", 0.4993, 0.4989, 0.9979], ["Si", 0.6619, 0.8353, 0.0002], ["Si", 0.4996, 0.0014, 0.0011], ["Si", 0.6722, 0.3353, 0.9984], ["Si", 0.8307, 0.6693, 0.9999], ["Si", 0.8266, 0.1628, 0.9986], ["C", 0.1674, 0.6664, 0.0147], ["C", 0.3271, 0.9946, 0.0122], ["C", 0.1658, 0.1668, 0.0109], ["C", 0.3329, 0.5, 0.0126], ["C", 0.4987, 0.8348, 0.0145], ["C", 0.5016, 0.3321, 0.0116], ["C", 0.6633, 0.6675, 0.0127], ["C", 0.8311, 0.0008, 0.0129], ["C", 0.6671, 0.1688, 0.0136], ["C", 0.8345, 0.503, 0.0139], ["C", 0.9948, 0.834, 0.0139], ["C", 0.9978, 0.33, 0.0119], ["Si", 0.1678, 0.6677, 0.0546], ["Si", 0.3318, 0.9996, 0.0526], ["Si", 0.1673, 0.1668, 0.0518], ["Si", 0.3338, 0.4994, 0.0527], ["Si", 0.5002, 0.8335, 0.0538], ["Si", 0.4996, 0.3325, 0.0521], ["Si", 0.6658, 0.6671, 0.0529], ["Si", 0.8328, 0.9999, 0.0529], ["Si", 0.6664, 0.1668, 0.0533], ["Si", 0.8325, 0.5006, 0.0543], ["Si", 0.9992, 0.8345, 0.0533], ["Si", 0.9998, 0.3312, 0.0537], ["C", 0.1667, 0.5, 0.0667], ["C", 0.3333, 0.8333, 0.0667], ["C", 0.1667, 1.0, 0.0667], ["C", 0.3333, 0.3333, 0.0667], ["C", 0.5, 0.6667, 0.0667], ["C", 0.5, 0.1667, 0.0667], ["C", 0.6667, 0.5, 0.0667], ["C", 0.8333, 0.8333, 0.0667], ["C", 0.6667, 1.0, 0.0667], ["C", 0.8333, 0.3333, 0.0667], ["C", 0.0, 0.6667, 0.0667], ["C", 0.0, 0.1667, 0.0667], ["Si", 0.1667, 0.5, 0.1069], ["Si", 0.3333, 0.8333, 0.1069], ["Si", 0.1667, 1.0, 0.1069], ["Si", 0.3333, 0.3333, 0.1069], ["Si", 0.5, 0.6667, 0.1069], ["Si", 0.5, 0.1667, 0.1069], ["Si", 0.6667, 0.5, 0.1069], ["Si", 0.8333, 0.8333, 0.1069], ["Si", 0.6667, 1.0, 0.1069], ["Si", 0.8333, 0.3333, 0.1069], ["Si", 0.0, 0.6667, 0.1069], ["Si", 0.0, 0.1667, 0.1069], ["C", 0.1667, 0.6667, 0.1203], ["C", 0.3333, 0.0, 0.1203], ["C", 0.1667, 0.1667, 0.1203], ["C", 0.3333, 0.5, 0.1203], ["C", 0.5, 0.8333, 0.1203], ["C", 0.5, 0.3333, 0.1203], ["C", 0.6667, 0.6667, 0.1203], ["C", 0.8333, 0.0, 0.1203], ["C", 0.6667, 0.1667, 0.1203], ["C", 0.8333, 0.5, 0.1203], ["C", 0.0, 0.8333, 0.1203], ["C", 0.0, 0.3333, 0.1203], ["Si", 0.1667, 0.6667, 0.1604], ["Si", 0.3333, 0.0, 0.1604], ["Si", 0.1667, 0.1667, 0.1604], ["Si", 0.3333, 0.5, 0.1604], ["Si", 0.5, 0.8333, 0.1604], ["Si", 0.5, 0.3333, 0.1604], ["Si", 0.6667, 0.6667, 0.1604], ["Si", 0.8333, 0.0, 0.1604], ["Si", 0.6667, 0.1667, 0.1604], ["Si", 0.8333, 0.5, 0.1604], ["Si", 0.0, 0.8333, 0.1604], ["Si", 0.0, 0.3333, 0.1604], ["C", 1.0, 0.5, 0.1736], ["C", 0.1667, 0.8333, 0.1736], ["C", 0.0, 0.0, 0.1736], ["C", 0.1667, 0.3333, 0.1736], ["C", 0.3333, 0.6667, 0.1736], ["C", 0.3333, 0.1667, 0.1736], ["C", 0.5, 0.5, 0.1736], ["C", 0.6667, 0.8333, 0.1736], ["C", 0.5, 1.0, 0.1736], ["C", 0.6667, 0.3333, 0.1736], ["C", 0.8333, 0.6667, 0.1736], ["C", 0.8333, 0.1667, 0.1736], ["Si", 1.0, 0.5, 0.2138], ["Si", 0.1667, 0.8333, 0.2138], ["Si", 0.0, 0.0, 0.2138], ["Si", 0.1667, 0.3333, 0.2138], ["Si", 0.3333, 0.6667, 0.2138], ["Si", 0.3333, 0.1667, 0.2138], ["Si", 0.5, 0.5, 0.2138], ["Si", 0.6667, 0.8333, 0.2138], ["Si", 0.5, 1.0, 0.2138], ["Si", 0.6667, 0.3333, 0.2138], ["Si", 0.8333, 0.6667, 0.2138], ["Si", 0.8333, 0.1667, 0.2138], ["C", 0.1667, 0.6667, 0.2272], ["C", 0.3333, 0.0, 0.2272], ["C", 0.1667, 0.1667, 0.2272], ["C", 0.3333, 0.5, 0.2272], ["C", 0.5, 0.8333, 0.2272], ["C", 0.5, 0.3333, 0.2272], ["C", 0.6667, 0.6667, 0.2272], ["C", 0.8333, 0.0, 0.2272], ["C", 0.6667, 0.1667, 0.2272], ["C", 0.8333, 0.5, 0.2272], ["C", 0.0, 0.8333, 0.2272], ["C", 0.0, 0.3333, 0.2272], ["H", 0.1667, 0.6667, 0.2499], ["H", 0.3333, 0.0, 0.2499], ["H", 0.1667, 0.1667, 0.2499], ["H", 0.3333, 0.5, 0.2499], ["H", 0.5, 0.8333, 0.2499], ["H", 0.5, 0.3333, 0.2499], ["H", 0.6667, 0.6667, 0.2499], ["H", 0.8333, 0.0, 0.2499], ["H", 0.6667, 0.1667, 0.2499], ["H", 0.8333, 0.5, 0.2499], ["H", 0.0, 0.8333, 0.2499], ["H", 0.0, 0.3333, 0.2499], ["O", 0.2608, 0.3627, 0.8375], ["Ca", 0.3133, 0.8562, 0.9428], ["Ti", 0.2565, 0.2878, 0.8747], ["O", 0.2188, 0.393, 0.6875], ["Ca", 0.5055, 0.1519, 0.756], ["O", 0.708, 0.3538, 0.9647], ["O", 0.4967, 0.4983, 0.9635], ["Ca", 0.8496, 0.8456, 0.7115], ["O", 0.666, 0.8392, 0.6176], ["O", 0.1634, 0.8404, 0.6159], ["O", 0.1341, 0.9971, 0.8105], ["O", 0.5489, 0.3922, 0.6673], ["Ca", 0.0406, 0.9993, 0.8531], ["Ti", 0.832, 0.1437, 0.6872], ["Ti", 0.1139, 0.5585, 0.8884], ["O", 0.9259, 0.3356, 0.7108], ["O", 0.9962, 0.7691, 0.8557], ["Ca", 0.9441, 0.6261, 0.7518], ["O", 0.5813, 0.6914, 0.9074], ["O", 0.1704, 0.3344, 0.6169], ["O", 0.7531, 0.3129, 0.8406], ["O", 0.8169, 0.1534, 0.9634], ["Ca", 0.7009, 0.4211, 0.8013], ["Ti", 0.6571, 0.9959, 0.9413], ["O", 0.521, 0.1743, 0.8038], ["O", 0.451, 0.7864, 0.7669], ["O", 0.7445, 0.091, 0.7944], ["Ca", 0.3386, 0.2279, 0.811], ["O", 0.6749, 0.3439, 0.6178], ["O", 0.5193, 0.3157, 0.7267], ["O", 0.686, 0.1649, 0.6728], ["Ca", 0.7881, 0.79, 0.9364], ["O", 0.7514, 0.6156, 0.7307], ["O", 0.8046, 0.8501, 0.8323], ["O", 0.2863, 0.8465, 0.6704], ["Ti", 0.8138, 0.8476, 0.6389], ["O", 0.1849, 0.6154, 0.7327], ["O", 0.2989, 0.152, 0.8597], ["O", 0.0869, 0.161, 0.889], ["Ti", 0.303, 0.5587, 0.8449], ["Ca", 0.4316, 0.0495, 0.8779], ["O", 0.0524, 0.8108, 0.7088], ["O", 0.513, 0.9484, 0.9123], ["O", 0.4348, 0.5208, 0.7318], ["O", 0.1176, 0.7828, 0.9668], ["O", 0.2123, 0.4598, 0.8838], ["Ca", 0.5256, 0.3302, 0.9378], ["Ca", 0.9186, 0.547, 0.9428], ["O", 0.5187, 0.4584, 0.7828], ["Ca", 0.6205, 0.8765, 0.8778], ["O", 0.5173, 0.007, 0.9668], ["Ca", 0.0631, 0.6834, 0.6472], ["Ca", 0.1418, 0.7394, 0.8201], ["Ti", 0.2354, 0.9292, 0.6975], ["O", 0.3379, 0.6852, 0.9665], ["O", 0.9137, 0.4472, 0.8927], ["Ti", 0.1258, 0.4322, 0.715], ["Ti", 0.5745, 0.5582, 0.8848], ["O", 0.9921, 0.4863, 0.6166], ["Ca", 0.4788, 0.8621, 0.6449], ["Ca", 0.4578, 0.1594, 0.648], ["O", 0.3724, 0.9526, 0.7271], ["Ca", 0.347, 0.4862, 0.6443], ["O", 0.2233, 0.684, 0.8602], ["Ca", 0.3469, 0.5354, 0.936], ["Ca", 0.877, 0.2271, 0.7556], ["O", 0.9646, 0.2826, 0.6604], ["Ca", 0.1144, 0.1544, 0.6474], ["Ti", 0.8544, 0.3288, 0.639], ["O", 0.1637, 0.3472, 0.9627], ["O", 0.3143, 0.1746, 0.6175], ["Ti", 0.5705, 0.4877, 0.7442], ["O", 0.654, 0.8484, 0.9649], ["O", 0.7979, 0.0468, 0.7206], ["O", 0.5331, 0.5113, 0.6172], ["O", 0.8962, 0.6488, 0.8027], ["O", 0.7731, 0.3727, 0.7591], ["O", 0.9766, 0.98, 0.6162], ["Ca", 0.2907, 0.2669, 0.7178], ["O", 0.5003, 0.0218, 0.6162], ["O", 0.8366, 0.6851, 0.6169], ["Ti", 0.7406, 0.4033, 0.8759], ["O", 0.3417, 0.1548, 0.9622], ["O", 0.6823, 0.5238, 0.8503], ["O", 0.8362, 0.4836, 0.6606], ["O", 0.3417, 0.6661, 0.6189], ["Ti", 0.8368, 0.699, 0.8351], ["Ti", 0.1143, 0.9632, 0.7734], ["O", 0.1717, 0.8132, 0.7719], ["O", 0.1314, 0.3363, 0.7456], ["O", 0.8231, 0.6566, 0.966], ["O", 0.9326, 0.9108, 0.7612], ["O", 0.5999, 0.2584, 0.8935], ["O", 0.7829, 0.9903, 0.9154], ["O", 0.8201, 0.1802, 0.6145], ["O", 0.4932, 0.6398, 0.8542], ["O", 0.8653, 0.9892, 0.6677], ["O", 0.7379, 0.6961, 0.6643], ["Ca", 0.729, 0.3855, 0.7027], ["O", 0.415, 0.3954, 0.8996], ["Ti", 0.6505, 0.1351, 0.8216], ["Ti", 0.683, 0.5111, 0.6441], ["Ca", 0.7261, 0.8771, 0.7871], ["O", 0.2505, 0.0955, 0.683], ["O", 0.5537, 0.9945, 0.8467], ["O", 0.9764, 0.984, 0.9636], ["Ti", 0.3082, 0.7911, 0.7496], ["Ca", 0.3303, 0.5241, 0.7729], ["O", 0.1574, 0.6404, 0.9212], ["Ca", 0.0063, 0.161, 0.935], ["O", 0.7217, 0.5423, 0.9035], ["O", 0.2515, 0.5929, 0.8108], ["O", 0.2654, 0.1298, 0.7608]]}, "structure_after_r2scan": {"lattice_angstrom": [[9.228, 5.328, 0.0], [-9.228, 5.328, 0.0], [0.0, 0.0, 47.109]], "sites_fractional": [["Si", 0.0004, 0.4974, 0.5807], ["Si", 0.1671, 0.8361, 0.5825], ["Si", 0.9976, 0.997, 0.5805], ["Si", 0.1664, 0.3319, 0.5824], ["Si", 0.3323, 0.6653, 0.5839], ["Si", 0.3287, 0.1668, 0.5832], ["Si", 0.5069, 0.5013, 0.5826], ["Si", 0.6651, 0.8343, 0.5811], ["Si", 0.4982, 0.005, 0.582], ["Si", 0.667, 0.3339, 0.582], ["Si", 0.8365, 0.6713, 0.581], ["Si", 0.8308, 0.1676, 0.5799], ["C", 0.1673, 0.6664, 0.5694], ["C", 0.3322, 0.0024, 0.5686], ["C", 0.1637, 0.1653, 0.5685], ["C", 0.3365, 0.5006, 0.57], ["C", 0.498, 0.8344, 0.5697], ["C", 0.4999, 0.3326, 0.5693], ["C", 0.6681, 0.6692, 0.5683], ["C", 0.8314, 0.9999, 0.5683], ["C", 0.6653, 0.1685, 0.5678], ["C", 0.8337, 0.5016, 0.5689], ["C", 0.0008, 0.8339, 0.5676], ["C", 0.0008, 0.3325, 0.5678], ["Si", 0.1672, 0.6667, 0.5288], ["Si", 0.333, 0.0007, 0.5287], ["Si", 0.1662, 0.1661, 0.5285], ["Si", 0.334, 0.5001, 0.5291], ["Si", 0.4992, 0.8332, 0.5288], ["Si", 0.4997, 0.3326, 0.5288], ["Si", 0.6667, 0.667, 0.5282], ["Si", 0.8328, 0.9998, 0.5281], ["Si", 0.6658, 0.1672, 0.5281], ["Si", 0.8332, 0.5003, 0.5284], ["Si", 0.0004, 0.8334, 0.528], ["Si", 0.0005, 0.3332, 0.5281], ["C", 0.1667, 0.5, 0.515], ["C", 0.3333, 0.8333, 0.515], ["C", 0.1667, 1.0, 0.515], ["C", 0.3333, 0.3333, 0.515], ["C", 0.5, 0.6667, 0.515], ["C", 0.5, 0.1667, 0.515], ["C", 0.6667, 0.5, 0.515], ["C", 0.8333, 0.8333, 0.515], ["C", 0.6667, 1.0, 0.515], ["C", 0.8333, 0.3333, 0.515], ["C", 0.0, 0.6667, 0.515], ["C", 0.0, 0.1667, 0.515], ["Si", 0.1667, 0.5, 0.4748], ["Si", 0.3333, 0.8333, 0.4748], ["Si", 0.1667, 1.0, 0.4748], ["Si", 0.3333, 0.3333, 0.4748], ["Si", 0.5, 0.6667, 0.4748], ["Si", 0.5, 0.1667, 0.4748], ["Si", 0.6667, 0.5, 0.4748], ["Si", 0.8333, 0.8333, 0.4748], ["Si", 0.6667, 1.0, 0.4748], ["Si", 0.8333, 0.3333, 0.4748], ["Si", 0.0, 0.6667, 0.4748], ["Si", 0.0, 0.1667, 0.4748], ["C", 0.1667, 0.6667, 0.4614], ["C", 0.3333, 0.0, 0.4614], ["C", 0.1667, 0.1667, 0.4614], ["C", 0.3333, 0.5, 0.4614], ["C", 0.5, 0.8333, 0.4614], ["C", 0.5, 0.3333, 0.4614], ["C", 0.6667, 0.6667, 0.4614], ["C", 0.8333, 0.0, 0.4614], ["C", 0.6667, 0.1667, 0.4614], ["C", 0.8333, 0.5, 0.4614], ["C", 0.0, 0.8333, 0.4614], ["C", 0.0, 0.3333, 0.4614], ["Si", 0.1667, 0.6667, 0.4214], ["Si", 0.3333, 0.0, 0.4214], ["Si", 0.1667, 0.1667, 0.4214], ["Si", 0.3333, 0.5, 0.4214], ["Si", 0.5, 0.8333, 0.4214], ["Si", 0.5, 0.3333, 0.4214], ["Si", 0.6667, 0.6667, 0.4214], ["Si", 0.8333, 0.0, 0.4214], ["Si", 0.6667, 0.1667, 0.4214], ["Si", 0.8333, 0.5, 0.4214], ["Si", 0.0, 0.8333, 0.4214], ["Si", 0.0, 0.3333, 0.4214], ["C", 1.0, 0.5, 0.4081], ["C", 0.1667, 0.8333, 0.4081], ["C", 0.0, 0.0, 0.4081], ["C", 0.1667, 0.3333, 0.4081], ["C", 0.3333, 0.6667, 0.4081], ["C", 0.3333, 0.1667, 0.4081], ["C", 0.5, 0.5, 0.4081], ["C", 0.6667, 0.8333, 0.4081], ["C", 0.5, 1.0, 0.4081], ["C", 0.6667, 0.3333, 0.4081], ["C", 0.8333, 0.6667, 0.4081], ["C", 0.8333, 0.1667, 0.4081], ["Si", 1.0, 0.5, 0.3679], ["Si", 0.1667, 0.8333, 0.3679], ["Si", 0.0, 0.0, 0.3679], ["Si", 0.1667, 0.3333, 0.3679], ["Si", 0.3333, 0.6667, 0.3679], ["Si", 0.3333, 0.1667, 0.3679], ["Si", 0.5, 0.5, 0.3679], ["Si", 0.6667, 0.8333, 0.3679], ["Si", 0.5, 1.0, 0.3679], ["Si", 0.6667, 0.3333, 0.3679], ["Si", 0.8333, 0.6667, 0.3679], ["Si", 0.8333, 0.1667, 0.3679], ["C", 0.1667, 0.6667, 0.3545], ["C", 0.3333, 0.0, 0.3545], ["C", 0.1667, 0.1667, 0.3545], ["C", 0.3333, 0.5, 0.3545], ["C", 0.5, 0.8333, 0.3545], ["C", 0.5, 0.3333, 0.3545], ["C", 0.6667, 0.6667, 0.3545], ["C", 0.8333, 0.0, 0.3545], ["C", 0.6667, 0.1667, 0.3545], ["C", 0.8333, 0.5, 0.3545], ["C", 0.0, 0.8333, 0.3545], ["C", 0.0, 0.3333, 0.3545], ["H", 0.1667, 0.6667, 0.3318], ["H", 0.3333, 0.0, 0.3318], ["H", 0.1667, 0.1667, 0.3318], ["H", 0.3333, 0.5, 0.3318], ["H", 0.5, 0.8333, 0.3318], ["H", 0.5, 0.3333, 0.3318], ["H", 0.6667, 0.6667, 0.3318], ["H", 0.8333, 0.0, 0.3318], ["H", 0.6667, 0.1667, 0.3318], ["H", 0.8333, 0.5, 0.3318], ["H", 0.0, 0.8333, 0.3318], ["H", 0.0, 0.3333, 0.3318], ["Si", 0.002, 0.4997, 0.009], ["Si", 0.1548, 0.8244, 0.9995], ["Si", 0.9974, 0.9965, 0.9982], ["Si", 0.1698, 0.3349, 0.9975], ["Si", 0.3365, 0.6677, 0.0005], ["Si", 0.3334, 0.1623, 0.9967], ["Si", 0.5004, 0.4977, 0.9982], ["Si", 0.6635, 0.8344, 0.0007], ["Si", 0.5006, 0.0004, 0.0011], ["Si", 0.6738, 0.3341, 0.9989], ["Si", 0.8324, 0.6678, 0.0001], ["Si", 0.828, 0.1619, 0.9991], ["C", 0.1687, 0.6658, 0.0145], ["C", 0.3287, 0.9944, 0.012], ["C", 0.1668, 0.1661, 0.0111], ["C", 0.3339, 0.4987, 0.0126], ["C", 0.4998, 0.8341, 0.0144], ["C", 0.5027, 0.3314, 0.0117], ["C", 0.6647, 0.6665, 0.0126], ["C", 0.8327, 0.9997, 0.013], ["C", 0.6676, 0.1672, 0.0135], ["C", 0.8352, 0.5017, 0.0141], ["C", 0.9967, 0.8329, 0.0138], ["C", 0.9986, 0.3293, 0.012], ["Si", 0.1678, 0.6675, 0.0546], ["Si", 0.3319, 0.9992, 0.0525], ["Si", 0.1675, 0.1667, 0.052], ["Si", 0.3339, 0.4992, 0.0528], ["Si", 0.5003, 0.8333, 0.0538], ["Si", 0.4999, 0.3323, 0.0522], ["Si", 0.6661, 0.6671, 0.0529], ["Si", 0.8329, 0.9997, 0.053], ["Si", 0.6663, 0.1663, 0.0533], ["Si", 0.8329, 0.5006, 0.0545], ["Si", 0.9995, 0.8342, 0.0533], ["Si", 0.9997, 0.3314, 0.0539], ["C", 0.1667, 0.5, 0.0667], ["C", 0.3333, 0.8333, 0.0667], ["C", 0.1667, 1.0, 0.0667], ["C", 0.3333, 0.3333, 0.0667], ["C", 0.5, 0.6667, 0.0667], ["C", 0.5, 0.1667, 0.0667], ["C", 0.6667, 0.5, 0.0667], ["C", 0.8333, 0.8333, 0.0667], ["C", 0.6667, 1.0, 0.0667], ["C", 0.8333, 0.3333, 0.0667], ["C", 0.0, 0.6667, 0.0667], ["C", 0.0, 0.1667, 0.0667], ["Si", 0.1667, 0.5, 0.1069], ["Si", 0.3333, 0.8333, 0.1069], ["Si", 0.1667, 1.0, 0.1069], ["Si", 0.3333, 0.3333, 0.1069], ["Si", 0.5, 0.6667, 0.1069], ["Si", 0.5, 0.1667, 0.1069], ["Si", 0.6667, 0.5, 0.1069], ["Si", 0.8333, 0.8333, 0.1069], ["Si", 0.6667, 1.0, 0.1069], ["Si", 0.8333, 0.3333, 0.1069], ["Si", 0.0, 0.6667, 0.1069], ["Si", 0.0, 0.1667, 0.1069], ["C", 0.1667, 0.6667, 0.1203], ["C", 0.3333, 0.0, 0.1203], ["C", 0.1667, 0.1667, 0.1203], ["C", 0.3333, 0.5, 0.1203], ["C", 0.5, 0.8333, 0.1203], ["C", 0.5, 0.3333, 0.1203], ["C", 0.6667, 0.6667, 0.1203], ["C", 0.8333, 0.0, 0.1203], ["C", 0.6667, 0.1667, 0.1203], ["C", 0.8333, 0.5, 0.1203], ["C", 0.0, 0.8333, 0.1203], ["C", 0.0, 0.3333, 0.1203], ["Si", 0.1667, 0.6667, 0.1604], ["Si", 0.3333, 0.0, 0.1604], ["Si", 0.1667, 0.1667, 0.1604], ["Si", 0.3333, 0.5, 0.1604], ["Si", 0.5, 0.8333, 0.1604], ["Si", 0.5, 0.3333, 0.1604], ["Si", 0.6667, 0.6667, 0.1604], ["Si", 0.8333, 0.0, 0.1604], ["Si", 0.6667, 0.1667, 0.1604], ["Si", 0.8333, 0.5, 0.1604], ["Si", 0.0, 0.8333, 0.1604], ["Si", 0.0, 0.3333, 0.1604], ["C", 1.0, 0.5, 0.1736], ["C", 0.1667, 0.8333, 0.1736], ["C", 0.0, 0.0, 0.1736], ["C", 0.1667, 0.3333, 0.1736], ["C", 0.3333, 0.6667, 0.1736], ["C", 0.3333, 0.1667, 0.1736], ["C", 0.5, 0.5, 0.1736], ["C", 0.6667, 0.8333, 0.1736], ["C", 0.5, 1.0, 0.1736], ["C", 0.6667, 0.3333, 0.1736], ["C", 0.8333, 0.6667, 0.1736], ["C", 0.8333, 0.1667, 0.1736], ["Si", 1.0, 0.5, 0.2138], ["Si", 0.1667, 0.8333, 0.2138], ["Si", 0.0, 0.0, 0.2138], ["Si", 0.1667, 0.3333, 0.2138], ["Si", 0.3333, 0.6667, 0.2138], ["Si", 0.3333, 0.1667, 0.2138], ["Si", 0.5, 0.5, 0.2138], ["Si", 0.6667, 0.8333, 0.2138], ["Si", 0.5, 1.0, 0.2138], ["Si", 0.6667, 0.3333, 0.2138], ["Si", 0.8333, 0.6667, 0.2138], ["Si", 0.8333, 0.1667, 0.2138], ["C", 0.1667, 0.6667, 0.2272], ["C", 0.3333, 0.0, 0.2272], ["C", 0.1667, 0.1667, 0.2272], ["C", 0.3333, 0.5, 0.2272], ["C", 0.5, 0.8333, 0.2272], ["C", 0.5, 0.3333, 0.2272], ["C", 0.6667, 0.6667, 0.2272], ["C", 0.8333, 0.0, 0.2272], ["C", 0.6667, 0.1667, 0.2272], ["C", 0.8333, 0.5, 0.2272], ["C", 0.0, 0.8333, 0.2272], ["C", 0.0, 0.3333, 0.2272], ["H", 0.1667, 0.6667, 0.2499], ["H", 0.3333, 0.0, 0.2499], ["H", 0.1667, 0.1667, 0.2499], ["H", 0.3333, 0.5, 0.2499], ["H", 0.5, 0.8333, 0.2499], ["H", 0.5, 0.3333, 0.2499], ["H", 0.6667, 0.6667, 0.2499], ["H", 0.8333, 0.0, 0.2499], ["H", 0.6667, 0.1667, 0.2499], ["H", 0.8333, 0.5, 0.2499], ["H", 0.0, 0.8333, 0.2499], ["H", 0.0, 0.3333, 0.2499], ["O", 0.2668, 0.3485, 0.838], ["Ca", 0.3162, 0.847, 0.9426], ["Ti", 0.2657, 0.276, 0.8752], ["O", 0.2271, 0.3812, 0.6872], ["Ca", 0.5212, 0.145, 0.7558], ["O", 0.7109, 0.3517, 0.9651], ["O", 0.4993, 0.4954, 0.9638], ["Ca", 0.861, 0.8374, 0.7105], ["O", 0.6688, 0.8349, 0.6175], ["O", 0.1616, 0.8377, 0.6163], ["O", 0.1488, 0.9849, 0.8107], ["O", 0.5587, 0.3899, 0.6679], ["Ca", 0.053, 0.9884, 0.8531], ["Ti", 0.8405, 0.1375, 0.6864], ["Ti", 0.1198, 0.5445, 0.8887], ["O", 0.9382, 0.3342, 0.7114], ["O", 0.0071, 0.7576, 0.8563], ["Ca", 0.9555, 0.6156, 0.7516], ["O", 0.5946, 0.6846, 0.9076], ["O", 0.169, 0.3294, 0.6168], ["O", 0.7619, 0.3019, 0.8407], ["O", 0.8196, 0.151, 0.9636], ["Ca", 0.7115, 0.4107, 0.8016], ["Ti", 0.6617, 0.9952, 0.9424], ["O", 0.5313, 0.1628, 0.8036], ["O", 0.4623, 0.7779, 0.7676], ["O", 0.7592, 0.0839, 0.795], ["Ca", 0.3497, 0.2171, 0.8111], ["O", 0.6779, 0.3414, 0.6179], ["O", 0.532, 0.3076, 0.7268], ["O", 0.6933, 0.1614, 0.6731], ["Ca", 0.7958, 0.7925, 0.9378], ["O", 0.7642, 0.6098, 0.7312], ["O", 0.8188, 0.8407, 0.8322], ["O", 0.292, 0.826, 0.6718], ["Ti", 0.8185, 0.8418, 0.638], ["O", 0.2009, 0.6065, 0.7331], ["O", 0.3106, 0.143, 0.8598], ["O", 0.098, 0.1456, 0.8896], ["Ti", 0.3097, 0.5449, 0.8452], ["Ca", 0.4426, 0.043, 0.8782], ["O", 0.0674, 0.8077, 0.7116], ["O", 0.5161, 0.9398, 0.9123], ["O", 0.4482, 0.5126, 0.7319], ["O", 0.1231, 0.7836, 0.9664], ["O", 0.2169, 0.4447, 0.8844], ["Ca", 0.528, 0.3255, 0.939], ["Ca", 0.9165, 0.5419, 0.9425], ["O", 0.5299, 0.4466, 0.7829], ["Ca", 0.6273, 0.8706, 0.8794], ["O", 0.5181, 0.0046, 0.9664], ["Ca", 0.0834, 0.6712, 0.6459], ["Ca", 0.1548, 0.7303, 0.8201], ["Ti", 0.2475, 0.9182, 0.6979], ["O", 0.3404, 0.6808, 0.9666], ["O", 0.9205, 0.4316, 0.8929], ["Ti", 0.136, 0.4228, 0.7148], ["Ti", 0.5851, 0.5513, 0.8849], ["O", 0.9927, 0.4787, 0.6158], ["Ca", 0.4856, 0.8578, 0.6441], ["Ca", 0.4665, 0.1609, 0.6469], ["O", 0.3863, 0.9448, 0.7274], ["Ca", 0.3462, 0.482, 0.6432], ["O", 0.2291, 0.6678, 0.86], ["Ca", 0.348, 0.5285, 0.937], ["Ca", 0.8899, 0.2205, 0.7555], ["O", 0.9699, 0.2818, 0.6607], ["Ca", 0.1221, 0.148, 0.6463], ["Ti", 0.8568, 0.3237, 0.6384], ["O", 0.1634, 0.3447, 0.963], ["O", 0.3177, 0.1733, 0.6176], ["Ti", 0.5835, 0.4795, 0.7444], ["O", 0.6568, 0.8469, 0.9651], ["O", 0.8121, 0.0456, 0.7206], ["O", 0.534, 0.5079, 0.6175], ["O", 0.909, 0.6375, 0.803], ["O", 0.7831, 0.3634, 0.7599], ["O", 0.9775, 0.9781, 0.6157], ["Ca", 0.3051, 0.2592, 0.717], ["O", 0.5012, 0.0178, 0.6164], ["O", 0.8342, 0.6828, 0.6164], ["Ti", 0.749, 0.3942, 0.8766], ["O", 0.342, 0.1569, 0.9626], ["O", 0.6937, 0.515, 0.8502], ["O", 0.845, 0.4841, 0.66], ["O", 0.3357, 0.6629, 0.6192], ["Ti", 0.8495, 0.6887, 0.8352], ["Ti", 0.1275, 0.9529, 0.7733], ["O", 0.184, 0.8023, 0.7723], ["O", 0.1437, 0.3267, 0.7453], ["O", 0.8259, 0.6531, 0.9661], ["O", 0.9456, 0.903, 0.7621], ["O", 0.6079, 0.2511, 0.8941], ["O", 0.7875, 0.9887, 0.9158], ["O", 0.8223, 0.1759, 0.6145], ["O", 0.4996, 0.6281, 0.8549], ["O", 0.8739, 0.9865, 0.6678], ["O", 0.7467, 0.6942, 0.6649], ["Ca", 0.7369, 0.3785, 0.7011], ["O", 0.426, 0.3886, 0.8995], ["Ti", 0.6608, 0.1251, 0.8219], ["Ti", 0.6897, 0.5105, 0.644], ["Ca", 0.7423, 0.8711, 0.7877], ["O", 0.2656, 0.0845, 0.6831], ["O", 0.5629, 0.9847, 0.8469], ["O", 0.9801, 0.9828, 0.9639], ["Ti", 0.3212, 0.783, 0.7498], ["Ca", 0.3405, 0.515, 0.7724], ["O", 0.1631, 0.6293, 0.9211], ["Ca", 0.0118, 0.1577, 0.9354], ["O", 0.7345, 0.5348, 0.9032], ["O", 0.2609, 0.58, 0.8109], ["O", 0.2769, 0.1209, 0.7608]]}, "definitions": "The barrier for holes is the channel's valence edge less the insulator's, and that for electrons is the insulator's conduction edge less the channel's. By our own rule, the glass's valence edge passes over one filled level for every 20 anions, which in oxides usually puts it 0.2 to 0.7 eV under the highest, and with nitrogen can put it further. Its conduction edge passes over up to as many empty levels that are spread over fewer than ten atoms.", "run_times": ["r²SCAN and HSE06 on the channel's crystal (8 atoms): 8 s on 16 vCPUs (Intel Xeon).", "melt, quench and vibrations of the glass with PET-MAD, 6 runs (108 atoms): 1,828 to 1,943 s each on 4 vCPUs (AMD EPYC).", "r²SCAN relaxation of the glass in the DFT code, 6 runs (108 atoms): 170 to 753 s each on 16 vCPUs (AMD EPYC, Intel Xeon).", "levels of the glass in the DFT code, once with HSE06 and twice with dielectric-dependent PBE0, 6 runs (108 atoms): 351 to 775 s each on 16 vCPUs (AMD EPYC, Intel Xeon).", "melt and quench of the insulator on the channel with PET-MAD, 10 runs (281 atoms): 707 to 1,510 s each on 16 vCPUs (AMD EPYC, Intel Xeon).", "r²SCAN relaxation of the stack in the DFT code, 10 runs (377 atoms): 262 to 895 s each on 16 vCPUs (AMD EPYC, Intel Xeon)."]}